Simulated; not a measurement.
{"formula": "CsNb(PO4)2", "space_group": "C2/m", "property": "phonon spectrum", "method": {"name": "harmonic phonons by finite displacements in r²SCAN", "program": "Our DFT code for the forces and phonopy 4.13 for the dynamical matrices, with our own scripts for the force constants, their interpolation and the sums", "known_error": "In our tests of r²SCAN, 11 of 136 crystals with a measured structure had an imaginary mode, and in 7 crystals whose lowest mode was at 20i to 73i cm⁻¹, VASP's lay within 9 cm⁻¹ of it. Those tests had phonopy's usual interpolation, and not this one, which hasn't been tested against measurement. It's least sure for the softest sound waves, which it can make too stiff or too soft, above all in layers, chains or molecules."}, "notes": ["The LO–TO splitting is from Born charges and ε∞ found by perturbation theory in our DFT code with r²SCAN.", "The zone's boundary is listed only where a wave doubles the cell.", "A negative frequency is an imaginary one.", "Wavevectors q are in the reciprocal axes of the conventional cell.", "The remaining notes are on the crystal's structure and ground state.", "In a wide-gap oxide of Ti, V, Nb, Ta, Mo or W, the gap in r²SCAN is typically 0 to 15% below the measured edge of absorption, by our tests."], "caution": "Some of these results are doubtful; see the notes after them.", "structure": {"cell": {"a": 8.737, "b": 5.26, "c": 8.863, "beta": 93.48}, "sites": [["Cs", "2a", 0, 0, 0], ["Nb", "2c", 0, 0, 0.5], ["P", "4i", 0.3569, 0, 0.6924], ["O", "4i", 0.2114, 0, 0.5811], ["O", "4i", 0.322, 0, 0.8535], ["O", "8j", 0.0482, 0.264, 0.3517]], "relaxed_in": "r²SCAN", "starting_structure": "a measured one from the Crystallography Open Database"}, "values": {"has_imaginary_modes": null, "highest_frequency_cm-1": 1282, "optical_frequencies_at_gamma_cm-1": [36, 50, 54, 72, 109, 128, 161, 162, 220, 225, 226, 260, 273, 322, 377, 381, 408, 416, 438, 504, 533, 585, 606, 617, 630, 873, 883, 903, 903, 1034, 1079, 1219, 1281], "frequencies_at_zone_boundary_cm-1": {"q = (1, 0, 0)": [-14, 46, 54, 57, 63, 86, 144, 145, 184, 187, 193, 214, 266, 271, 276, 279, 291, 343, 369, 402, 422, 431, 517, 537, 585, 613, 623, 656, 884, 888, 910, 1031, 1034, 1150, 1227, 1234], "q = (1, 0, 1/2)": [-11, 48, 56, 61, 74, 85, 129, 147, 184, 186, 195, 214, 266, 272, 275, 279, 291, 342, 369, 398, 431, 431, 517, 537, 585, 613, 617, 660, 884, 889, 910, 1031, 1033, 1145, 1225, 1238], "q = (0, 0, 1/2)": [25, 33, 35, 41, 46, 48, 73, 109, 127, 162, 167, 217, 221, 228, 261, 274, 322, 380, 382, 416, 434, 438, 511, 533, 585, 606, 617, 640, 875, 883, 903, 903, 1058, 1079, 1280, 1280], "q = (1/2, 1/2, 0)": [42, 52, 57, 57, 81, 109, 127, 173, 180, 187, 223, 227, 230, 250, 264, 291, 295, 362, 367, 389, 416, 432, 501, 543, 597, 619, 624, 637, 871, 908, 911, 1030, 1031, 1161, 1227, 1228], "q = (1/2, 1/2, 1/2)": [46, 57, 58, 60, 79, 109, 128, 174, 179, 187, 218, 224, 230, 250, 267, 289, 295, 362, 367, 389, 418, 432, 501, 543, 594, 623, 624, 637, 870, 908, 912, 1028, 1031, 1156, 1227, 1231]}, "dispersion_cm-1": {"(ζ, 0, 0)": {"ζ = 0": [0, 0, 0, 36, 52, 54, 72, 109, 128, 161, 164, 220, 225, 226, 273, 322, 367, 381, 385, 413, 416, 438, 524, 533, 585, 606, 617, 630, 883, 903, 903, 1030, 1079, 1087, 1221, 1281], "ζ = 1/2*": [-7, 41, 42, 51, 66, 76, 95, 147, 150, 176, 186, 216, 242, 248, 275, 294, 341, 362, 376, 390, 432, 435, 511, 541, 585, 609, 627, 641, 883, 895, 906, 1031, 1047, 1127, 1223, 1260], "ζ = 1": [-14, 46, 54, 57, 63, 86, 144, 145, 184, 187, 193, 214, 266, 271, 276, 279, 291, 343, 369, 402, 422, 431, 517, 537, 585, 613, 623, 656, 884, 888, 910, 1031, 1034, 1150, 1227, 1234]}, "(0, ζ, 0)": {"ζ = 0": [0, 0, 0, 36, 50, 55, 72, 109, 128, 162, 164, 220, 225, 228, 260, 322, 347, 377, 408, 416, 438, 444, 504, 533, 585, 606, 617, 630, 873, 903, 903, 1034, 1079, 1090, 1219, 1281], "ζ = 1/2*": [49, 53, 54, 57, 100, 116, 158, 162, 170, 191, 207, 218, 239, 245, 263, 292, 330, 346, 365, 393, 410, 433, 499, 540, 607, 615, 625, 638, 882, 898, 911, 1030, 1033, 1160, 1221, 1234], "ζ = 1": [-14, 46, 54, 57, 63, 86, 144, 145, 184, 187, 193, 214, 266, 271, 276, 279, 291, 343, 369, 402, 422, 431, 517, 537, 585, 613, 623, 656, 884, 888, 910, 1031, 1034, 1150, 1227, 1234]}, "(0, 0, ζ)": {"ζ = 0": [0, 0, 0, 36, 50, 54, 91, 109, 128, 161, 163, 220, 225, 226, 261, 273, 322, 379, 381, 416, 434, 438, 511, 533, 585, 606, 617, 640, 875, 883, 903, 903, 1058, 1079, 1280, 1281], "ζ = 1/4*": [16, 20, 30, 35, 47, 51, 84, 109, 127, 162, 165, 218, 222, 227, 261, 274, 322, 380, 382, 416, 434, 438, 511, 533, 585, 606, 617, 640, 875, 883, 903, 903, 1058, 1079, 1280, 1281], "ζ = 1/2": [25, 33, 35, 41, 46, 48, 73, 109, 127, 162, 167, 217, 221, 228, 261, 274, 322, 380, 382, 416, 434, 438, 511, 533, 585, 606, 617, 640, 875, 883, 903, 903, 1058, 1079, 1280, 1280]}}, "density_of_states": {"bin_width_cm-1": 100, "percent_of_modes": [15, 14, 16, 10, 7, 7, 9, 0, 5, 4, 6, 2, 6], "percent_imaginary": 0.1}, "mean_frequency_cm-1": null, "zero_point_energy_meV_per_atom": null, "vibrational_entropy_J_per_K_mol_atoms": null, "isochoric_heat_capacity_J_per_K_mol_atoms": null}, "ground_state": {"method": "r²SCAN", "program": "our DFT code", "energy_above_hull_meV_per_atom": 0, "magnetic_order": "none"}, "notes_on_the_results": {"notes": ["The force constants are from frozen waves at 9 distinct wavevectors, on a superlattice that is at least 10 Å across. One more wave was calculated, where the interpolation was imaginary. 2 further waves were calculated apart, and the interpolation doesn't use them.", "For the interpolation, each force constant, apart from the dipoles' part, which is summed by Ewald's method, is shared among its pair's periodic images, with weights that fall as the seventh power of their distance, and the shares are then adjusted to meet Born and Huang's conditions of rotational invariance and zero stress. That leaves the modes at the superlattice's own wavevectors as they were calculated.", "Calculated apart, the lowest mode is 16i cm⁻¹ at q = (2/3, 0, −1/3), where the interpolation gives 17i, and 14i cm⁻¹ at q = (1/3, 0, 1/3), where the interpolation gives 14i, and 10i cm⁻¹ at q = (4/5, 0, 1/5), where the interpolation gives 11i.", "It isn't settled whether any mode is imaginary. The lowest calculated mode is 16i cm⁻¹ at q = (2/3, 0, −1/3). That mode's stiffness is within the calculation's noise of zero. It has 95% of its kinetic energy on O. O moves furthest.", "The optical frequencies at Γ are without the shift of the longitudinal modes, which takes none above the highest.", "The sums over the modes don't count as values, since they need every mode to be real, which is in doubt. With every imaginary mode, which is 0.1% of all, taken as a real one of the same size, the sums over the zone give a mean frequency of 462 cm⁻¹, a zero-point energy of 85.9 meV per atom, and at 298 K an entropy of 20.4 and a heat capacity of 16.8 J/(K·mol of atoms). The lowest gap in the spectrum runs from 444 to 497 cm⁻¹.", "The dispersion's lines are in the reciprocal axes of the conventional cell, and run from Γ up to the wave that doubles the primitive cell. A point with * is interpolated, which is least sure for the lowest branches, and can make a real mode imaginary, or an imaginary one real. At ζ = 0 the longitudinal modes have their shift for that direction. Here the interpolation may well make the lowest modes too soft."]}, "run_times": {"this_property": ["Our DFT code, r²SCAN single point, 30 runs (12 atoms): from 12 s (90 k-points) to 45 s (128 k-points) on 4 vCPUs (Intel Xeon), summing to 18 min.", "Our DFT code, r²SCAN single point, 162 runs: from 9 s (24 atoms, 64 k-points) to 84 s (60 atoms, 25 k-points) on 16 vCPUs, summing to 87 min.", "Our DFT code, r²SCAN DFPT permittivity and Born charges with their ground state (12 atoms, 50 k-points, further k-points of its own for the field's response): 13 s on 16 vCPUs (AMD EPYC).", "phonopy, phonon spectrum and thermal properties from given force constants (12 atoms): 5 s on 4 vCPUs (AMD EPYC).", "phonopy, phonon spectrum and thermal properties from given force constants (12 atoms): 26 s on 1 vCPU (Intel Xeon).", "phonopy, phonon density of states from given force constants (12 atoms): 8 s on 1 vCPU (Intel Xeon).", "phonopy, phonon dispersion from given force constants (12 atoms): 1 s on 1 vCPU (Intel Xeon).", "Together these used 25 vCPU-hours."]}}